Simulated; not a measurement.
{"stack_from_the_bottom_up": "Al3Sc(111) | 4 atomic planes of W2N(001) | Al3Sc(111)", "subject": "The electrical resistance and the adhesion of a thin crystalline layer between two conductors, as at the floor of a via in a chip's wiring.", "series": ["Conductors on both sides of 4 atomic planes of W2N(001) (what changes is the conductor, and with it the match of the lattices)", "Liners between two crystals of Al3Sc(111) (what changes is the liner, which is one sheet, a film of about 1 nm, or a few such films)"], "method": {"structure": "Plane-wave PAW r²SCAN in our DFT code, at 0 K, with a smooth cutoff centred on 510 eV and no spin–orbit coupling. The slab has 180 atoms and 88 Å², with vacuum beyond it and a dipole correction. Its crystals share one plane lattice, at which each bulk was relaxed along the normal. Each lead's outer planes keep that bulk's spacing, and the upper ones move as one block. The rest was relaxed with 10 k-points in the plane and 0.2 eV of Gaussian smearing, without spin.", "search": "The learned potentials PET-MAD-XS and PET-MAD proposed forms, in 360 relaxations and short anneals. Those varied each crystal's translation and twin, and the number of each lead's atoms at its face (by whole formula units), which come from or go to its bulk. 2 of 2 independent searches ended within 0.01 J/m² of PET-MAD's lowest. r²SCAN relaxed 6 forms, and the lowest that kept both leads' crystals whole is given. The faces, their terminations and orientation, and the repeat were chosen, and not searched. The interfaces were kept sharp, so mixing and reaction weren't tried.", "resistance": "Landauer transmission at zero bias between two semi-infinite perfect crystals, from plane-wave PAW DFT in our DFT code, in r²SCAN, PBEsol and LAK (the meta-GGA of Lebeda, Aschebrock and Kümmel), all on one structure. The junction's potential comes from a slab of 276 atoms, with about 15 Å or more of each crystal, k-points that span 38 Å or more, a Gaussian smearing of 0.1 eV and no search for lower electronic states. Each crystal's potential comes from a bulk run of its own. The plane waves fade out smoothly around 510 eV in r²SCAN, 480 eV in PBEsol and 570 eV in LAK. The conductance per area, G, is averaged over the electrons' energies at 300 K, with the atoms at rest, and is summed over 50 inequivalent k-points in r²SCAN, on a fixed mesh of 16×6. With G₁ and G₂ the perfect crystals' ballistic conductances, the specific resistance is 1/G − (1/G₁ + 1/G₂)/2, a formula that takes the arriving electrons' directions to be randomised. 1 fΩ m² is 10⁻¹⁵ Ω m².", "adhesion": "The work of adhesion parts two materials. A bare lead is left with a perfect, pure face, for which any atoms come from or go to its bulk, and a film stays on its other side. The stack has the same layers from both ends, so only its upper side was parted. Each half keeps the stack's plane lattice, and was shaken and relaxed by r²SCAN, with no search for reconstructions. The energies are single points with 20 k-points and 0.15 eV of smearing, extrapolated to none, each with a search for lower electronic states, which tries other magnetic orders in r²SCAN only. PBEsol and RPBE use r²SCAN's structures, scaled evenly to their own mean volume of the two leads."}, "checks_and_errors": {"resistance": "This method missed its lab check. On sharp joins of 27 pairs of elemental metals, the main method differed from the resistances measured in cold, mostly sputtered multilayers by a factor of 1.8 on average, with 16 too high, and several off by over threefold. A magnet counted by a quarter of the sum of its two spins' resistances. Without the 4 pairs that mix most in those samples the mean factor was 1.6. Where two pairs' measurements differ by over 75%, it ordered them rightly 83% of the time. Through a layer of h-BN it was many orders of magnitude under the one measurement, whose transferred sheet may not have been in clean contact. We found no usable measurement for a conducting liner, a residue or a compound's join. As a second code, SIESTA with TBtrans repeated 88 of our smaller junctions in PBEsol, on the same structures and by the same formula. Of those, 53 had a liner or residue, and 81 were drawn at random. It gave no result on 2 more. It hadn't finished 2 more. Our DFT code's whole resistance differed from SIESTA's by a median 1.9%, and by at most 17%.", "adhesion": "Works of adhesion missed our lab check, on 12 similar pairs, nearly all with Cu. Clean cells at 0 K differed from the measurements, most of which were made hot, by 99% of their size on average (10 too high).", "our_tests_of_these_stacks": "In 12 stacks, longer leads with refined k-points moved the resistance by under 4%, but by 9% through graphene. In eight, denser k-points moved the work by under 1%. Relaxing 4 Å more of each lead moved the work by up to 3%, and the resistance by up to 4% in six joins and by 5, 9 and 21% through three crystalline films. In 11 such stacks drawn at random, a search of twice the effort from another seed found a form over 0.01 J/m² lower once, by 0.08 J/m². The match matters more: Mo(001) | TiN(001) | Mo(001) had about three times the resistance and twice the adhesion with Mo[100] along TiN[110], atom for atom, as with their cube axes aligned, at 8:9 cells. ", "limits": "The film has no vacancies or grain boundaries, and its atoms are at rest, so it lacks a real film's own resistivity, and its resistance needn't rise with its thickness. A real liner is often amorphous, off its formula or oxidised. A small repeat has no widely spaced misfit dislocations, and fixes the crystals' orientation and strain."}, "layers_in_r²SCAN": {"lower Al3Sc": {"crystal": "L12", "surface_cells": 3, "principal_strains_in_the_plane_percent": [1.6, 0.3], "strain_along_the_normal_percent": -0.4}, "W2N": {"crystal": "fcc metal with ordered N in half of its octahedral holes", "surface_cells": 5, "principal_strains_in_the_plane_percent": [-0.6, -3.1], "height_from_its_lowest_atom_to_its_highest_A": 6.5, "mean_and_largest_distance_of_an_atom_from_its_crystal's_site_A": [0.12, 0.24], "least_angle_between_its_closest_rows_of_metal_atoms_and_those_of_the_crystal_below_deg": 0}, "upper Al3Sc": {"crystal": "L12", "surface_cells": 3, "principal_strains_in_the_plane_percent": [1.6, 0.3], "strain_along_the_normal_percent": -0.4, "least_angle_between_its_closest_rows_of_metal_atoms_and_those_of_the_crystal_below_deg": 0, "orientation": "the lower lead's, turned by 180° about the normal"}, "atoms_added_to_the_lower_and_the_upper_lead's_perfect_face": [0, 0]}, "resistance": {"by_method": {"r²SCAN": {"specific_resistance_fOhm_m2": 4.55, "conductance_per_fOhm_m2": 0.1563, "perfect_crystal's_ballistic_conductance_per_fOhm_m2": 0.541, "percent_of_channels_reflected": 71.1, "change_in_the_resistance_on_every_other_k_point_percent": 4.4}, "PBEsol": {"specific_resistance_fOhm_m2": 4.52, "conductance_per_fOhm_m2": 0.1572, "perfect_crystal's_ballistic_conductance_per_fOhm_m2": 0.545, "percent_of_channels_reflected": 71.1, "change_in_the_resistance_on_every_other_k_point_percent": 2.8}, "LAK": {"specific_resistance_fOhm_m2": 4.61, "conductance_per_fOhm_m2": 0.1548, "perfect_crystal's_ballistic_conductance_per_fOhm_m2": 0.541, "percent_of_channels_reflected": 71.4, "change_in_the_resistance_on_every_other_k_point_percent": 4.7}}, "range_across_methods_as_percent_of_their_mean": 1.9, "what_it_adds_to_a_via_of_10_by_10_nm_in_r²SCAN_ohm": 45.5}, "adhesion": {"W2N | upper Al3Sc": {"work_of_adhesion_J_m2": {"r²SCAN": 2.73, "PBEsol": 2.91, "RPBE": 2.25}, "work_functions_of_the_parted_faces_in_r²SCAN_eV": {"lower half": 3.77, "upper half": 4.31}}}, "other_low_forms": [{"upper_lead's_orientation": "turned by 180° about the normal from the given form's", "r²SCAN_energy_over_the_given_form_J_m2": 0.034, "r²SCAN_specific_resistance_fOhm_m2": 3.96}], "with_copper_for_comparison": {"Cu(111) | 4 atomic planes of W2N(001) | Cu(111)": {"specific_resistance_fOhm_m2": {"r²SCAN": 2.09, "PBEsol": 2.03, "LAK": 2.14}, "work_of_adhesion_J_m2": {"r²SCAN": 2.72, "PBEsol": 2.92, "RPBE": 2.08}}}, "bonds_and_charges_in_r²SCAN": {"lower Al3Sc | W2N": {"spacing_of_the_two_first_layers_A": 2.41, "their_ranges_of_heights_A": [0.69, 0.4], "pairs_of_the_two_materials": {"Al-N": {"shortest_A": 2.14, "within_2.3_A": {"per_nm2": 1.1, "mean_A": 2.14}}, "Al-W": {"shortest_A": 2.66, "within_3.19_A": {"per_nm2": 20.3, "mean_A": 2.87}}, "Sc-N": {"shortest_A": 2.32, "within_2.59_A": {"per_nm2": 2.3, "mean_A": 2.33}}, "Sc-W": {"shortest_A": 2.9, "within_3.48_A": {"per_nm2": 9.0, "mean_A": 3.05}}}, "atoms_at_the_interface": {"lower Al3Sc": {"Al": {"atoms": 9, "mean_bader_charge_e": 0.06}, "Sc": {"atoms": 3, "mean_bader_charge_e": 1.38}}, "W2N": {"W": {"atoms": 10, "mean_bader_charge_e": 0.35}, "N": {"atoms": 5, "mean_bader_charge_e": -1.71}}}}, "W2N | upper Al3Sc": {"spacing_of_the_two_first_layers_A": 2.41, "their_ranges_of_heights_A": [0.4, 0.69], "pairs_of_the_two_materials": {"N-Al": {"shortest_A": 2.14, "within_2.3_A": {"per_nm2": 1.1, "mean_A": 2.14}}, "N-Sc": {"shortest_A": 2.32, "within_2.59_A": {"per_nm2": 2.3, "mean_A": 2.33}}, "W-Al": {"shortest_A": 2.66, "within_3.19_A": {"per_nm2": 20.3, "mean_A": 2.87}}, "W-Sc": {"shortest_A": 2.9, "within_3.48_A": {"per_nm2": 9.0, "mean_A": 3.05}}}, "atoms_at_the_interface": {"W2N": {"W": {"atoms": 10, "mean_bader_charge_e": 0.35}, "N": {"atoms": 5, "mean_bader_charge_e": -1.71}}, "upper Al3Sc": {"Sc": {"atoms": 3, "mean_bader_charge_e": 1.38}, "Al": {"atoms": 9, "mean_bader_charge_e": 0.06}}}}, "the leads' deeper relaxed planes": {"lower Al3Sc": {"Al": {"atoms": 18, "mean_bader_charge_e": -0.42}, "Sc": {"atoms": 6, "mean_bader_charge_e": 1.29}}, "upper Al3Sc": {"Sc": {"atoms": 6, "mean_bader_charge_e": 1.28}, "Al": {"atoms": 18, "mean_bader_charge_e": -0.42}}}, "net_bader_charge_e_per_nm2": {"lower Al3Sc": 5.7, "W2N": -11.4, "upper Al3Sc": 5.7}}, "structure": {"about": "The relaxed slab. Its first 24 atoms and its next 24 are perfect crystal, which the lower and the upper lead continue.", "cell_A": [[5.8744, 0.0, 0.0], [-2.9372, 15.0639, 0.0], [0.0, 0.0, 43.0]], "atoms_A": [["Al", -1.469, 9.209, 8.85], ["Al", 1.469, 14.23, 8.85], ["Al", 1.469, 4.187, 8.85], ["Al", 2.937, 6.698, 8.85], ["Al", 0.0, 11.719, 8.85], ["Al", 0.0, 1.677, 8.85], ["Al", 1.469, 9.209, 8.85], ["Al", -1.469, 14.23, 8.85], ["Al", 4.406, 4.187, 8.85], ["Sc", 0.0, 6.698, 8.85], ["Sc", 2.937, 11.719, 8.85], ["Sc", 2.937, 1.677, 8.85], ["Al", 1.469, 10.883, 6.5], ["Al", 1.469, 0.84, 6.5], ["Al", 4.406, 5.862, 6.5], ["Al", 0.0, 8.372, 6.5], ["Al", 2.937, 13.394, 6.5], ["Al", 2.937, 3.351, 6.5], ["Al", -1.469, 10.883, 6.5], ["Al", 4.406, 0.84, 6.5], ["Al", 1.469, 5.862, 6.5], ["Sc", 2.937, 8.372, 6.5], ["Sc", 0.0, 13.394, 6.5], ["Sc", 0.0, 3.351, 6.5], ["Sc", -1.468, 9.2, 33.988], ["Sc", 1.469, 4.179, 33.988], ["Sc", 1.469, 14.221, 33.988], ["Al", 2.938, 6.689, 33.988], ["Al", 0.001, 1.668, 33.988], ["Al", 0.001, 11.711, 33.988], ["Al", 1.469, 9.2, 33.988], ["Al", 4.407, 4.179, 33.988], ["Al", -1.468, 14.221, 33.988], ["Al", 0.001, 6.689, 33.988], ["Al", 2.938, 1.668, 33.988], ["Al", 2.938, 11.711, 33.988], ["Sc", 1.469, 10.874, 36.339], ["Sc", 4.407, 5.853, 36.339], ["Sc", 1.469, 0.832, 36.339], ["Al", 0.001, 8.364, 36.339], ["Al", 2.938, 3.342, 36.339], ["Al", 2.938, 13.385, 36.339], ["Al", -1.468, 10.874, 36.339], ["Al", 1.469, 5.853, 36.339], ["Al", 4.407, 0.832, 36.339], ["Al", 2.938, 8.364, 36.339], ["Al", 0.001, 3.342, 36.339], ["Al", 0.001, 13.385, 36.339], ["Al", 1.53, 4.197, 15.581], ["Al", -1.422, 9.059, 16.004], ["Al", 1.419, 14.316, 16.035], ["Al", -0.001, 1.89, 16.154], ["Al", 2.946, 6.598, 16.045], ["Al", 0.002, 11.713, 16.266], ["Al", 4.361, 4.19, 15.626], ["Al", 1.472, 9.057, 15.968], ["Al", -1.458, 14.335, 16.018], ["Sc", 2.916, 1.842, 15.996], ["Sc", 0.031, 6.498, 15.98], ["Sc", 2.939, 11.688, 16.084], ["Al", 4.398, 5.88, 13.536], ["Al", 1.478, 10.884, 13.657], ["Al", 1.456, 0.822, 13.61], ["Al", 2.94, 3.312, 13.466], ["Al", 0.007, 8.365, 13.666], ["Al", 2.937, 13.413, 13.696], ["Al", 1.479, 5.884, 13.512], ["Al", -1.454, 10.881, 13.669], ["Al", 4.405, 0.822, 13.61], ["Sc", -0.005, 3.303, 13.447], ["Sc", 2.947, 8.397, 13.558], ["Sc", 0.004, 13.382, 13.634], ["Al", 1.474, 7.554, 11.196], ["Al", -1.468, 12.55, 11.245], ["Al", 4.401, 2.493, 11.171], ["Al", 0.003, 5.035, 11.179], ["Al", 2.941, 10.064, 11.233], ["Al", 2.938, -0.014, 11.236], ["Al", -1.466, 7.553, 11.2], ["Al", 1.472, 12.55, 11.243], ["Al", 1.475, 2.494, 11.172], ["Sc", 2.943, 5.035, 11.199], ["Sc", 0.003, 10.044, 11.284], ["Sc", -2.937, 15.047, 11.262], ["W", -1.48, 13.095, 18.44], ["W", 1.457, 10.195, 18.421], ["W", 4.397, 7.188, 18.359], ["W", 1.432, 4.09, 18.233], ["W", 4.406, 1.018, 18.355], ["N", 2.938, 14.601, 18.571], ["N", -0.002, 11.653, 18.402], ["N", 2.93, 8.689, 18.521], ["N", 0.006, 5.678, 18.171], ["N", 2.923, 2.562, 18.199], ["W", 1.433, 1.001, 18.447], ["W", 1.498, 13.143, 18.52], ["W", -1.489, 10.144, 18.503], ["W", 1.503, 7.209, 18.453], ["W", 4.409, 4.097, 18.307], ["W", -0.011, 14.638, 20.21], ["W", 2.941, 11.628, 20.259], ["W", 0.005, 8.64, 20.201], ["W", 2.93, 5.584, 20.066], ["W", -0.009, 2.634, 20.084], ["N", 1.47, 4.104, 20.424], ["N", 4.416, 1.081, 20.487], ["N", -1.471, 13.132, 20.622], ["N", 1.465, 10.146, 20.608], ["N", 4.395, 7.125, 20.488], ["W", 2.952, 2.568, 20.317], ["W", 2.933, 14.612, 20.627], ["W", -0.007, 11.64, 20.521], ["W", 2.943, 8.661, 20.586], ["W", -0.019, 5.639, 20.305], ["W", 1.474, 1.129, 22.25], ["W", 1.45, 13.171, 22.533], ["W", -1.454, 10.1, 22.522], ["W", 1.464, 7.08, 22.212], ["W", 4.398, 4.109, 22.317], ["N", -0.004, 2.614, 22.231], ["N", -0.011, 14.657, 22.35], ["N", 2.938, 11.635, 22.414], ["N", 0.01, 8.613, 22.351], ["N", 2.935, 5.6, 22.215], ["W", 1.474, 4.095, 22.579], ["W", 4.411, 1.107, 22.637], ["W", -1.474, 13.114, 22.771], ["W", 1.461, 10.165, 22.755], ["W", 4.396, 7.105, 22.628], ["W", 2.918, 2.61, 24.336], ["W", 2.972, 14.74, 24.386], ["W", 0.003, 11.629, 24.531], ["W", 2.902, 8.532, 24.392], ["W", 0.03, 5.609, 24.318], ["N", 1.47, 7.068, 24.268], ["N", 4.405, 4.12, 24.436], ["N", 1.462, 1.155, 24.315], ["N", 1.476, 13.207, 24.666], ["N", -1.481, 10.092, 24.641], ["W", 2.927, 5.561, 24.398], ["W", -0.011, 2.662, 24.418], ["W", -0.007, 14.718, 24.479], ["W", 2.906, 11.623, 24.605], ["W", 0.001, 8.548, 24.483], ["Sc", 1.471, 4.15, 26.755], ["Sc", 1.5, 14.022, 26.857], ["Sc", -1.49, 9.366, 26.845], ["Al", 0.005, 1.517, 26.868], ["Al", -0.041, 11.713, 27.212], ["Al", 2.948, 6.795, 26.822], ["Al", 4.408, 4.173, 26.572], ["Al", -1.459, 14.12, 26.789], ["Al", 1.468, 9.406, 26.693], ["Al", 2.984, 1.519, 26.833], ["Al", 2.997, 11.72, 27.258], ["Al", -0.049, 6.777, 26.804], ["Sc", 4.411, 5.842, 29.204], ["Sc", 1.479, 0.857, 29.279], ["Sc", 1.465, 10.826, 29.392], ["Al", 2.952, 3.341, 29.17], ["Al", 2.949, 13.407, 29.326], ["Al", 0.0, 8.345, 29.229], ["Al", 1.47, 5.872, 29.143], ["Al", 4.413, 0.825, 29.171], ["Al", -1.465, 10.837, 29.372], ["Al", 0.011, 3.344, 29.181], ["Al", -0.007, 13.403, 29.302], ["Al", 2.926, 8.346, 29.23], ["Sc", 1.469, 7.506, 31.577], ["Sc", 4.41, 2.503, 31.555], ["Sc", -1.462, 12.559, 31.639], ["Al", 0.004, 5.009, 31.595], ["Al", 2.94, 0.013, 31.638], ["Al", 2.944, 10.017, 31.667], ["Al", -1.467, 7.509, 31.603], ["Al", 1.473, 2.523, 31.606], ["Al", 1.473, 12.559, 31.659], ["Al", 2.938, 5.009, 31.594], ["Al", 0.007, 0.013, 31.642], ["Al", -0.004, 10.016, 31.668]]}, "run_times": ["r²SCAN relaxation of a bulk crystal, in our DFT code, 2 runs (4 to 6 atoms): 11 to 13 s each on 16 vCPUs (AMD EPYC).", "r²SCAN relaxation of the bulk crystals on their common plane lattice, in our DFT code (4 atoms): 163 s on 16 vCPUs (Intel Xeon).", "search for the stack's forms with the learned potentials PET-MAD-XS and PET-MAD, 2 runs (180 atoms): 656 to 1,026 s each on 16 vCPUs (AMD EPYC).", "r²SCAN relaxation of the stack, in our DFT code, 6 runs (180 atoms): 48 to 74 s each on one H100.", "r²SCAN single point, in our DFT code, 3 runs (120 to 180 atoms): 84 to 113 s each on one H100.", "r²SCAN relaxation of one of the parted halves, in our DFT code (120 atoms): 246 s on 32 vCPUs (Intel Xeon).", "PBEsol relaxation of a bulk crystal, in our DFT code (4 atoms): 15 s on 16 vCPUs (AMD EPYC).", "PBEsol single point, in our DFT code, 2 runs (120 to 180 atoms): 50 to 53 s each on one H100.", "RPBE relaxation of a bulk crystal, in our DFT code (4 atoms): 18 s on 16 vCPUs (AMD EPYC).", "RPBE single point, in our DFT code, 2 runs (120 to 180 atoms): 51 to 53 s each on one H100.", "r²SCAN relaxation of one of the parted halves, in our DFT code (60 atoms): 204 s on 16 vCPUs (Intel Xeon).", "r²SCAN single point, in our DFT code (60 atoms): 788 s on 16 vCPUs (Intel Xeon).", "PBEsol single point, in our DFT code (60 atoms): 366 s on 16 vCPUs (Intel Xeon).", "RPBE single point, in our DFT code (60 atoms): 224 s on 16 vCPUs (AMD EPYC).", "r²SCAN transmission in our DFT code, 2 runs (276 atoms): 130 to 134 s each on one H100.", "PBEsol transmission in our DFT code (276 atoms): 117 s on one H100.", "LAK transmission in our DFT code (276 atoms): 144 s on one H100."]}